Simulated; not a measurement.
{"formula": "Na3TlRh2O6", "space_group": "C2/m", "property": "relaxed structure and formation energy", "method": {"name": "r²SCAN", "program": "dft", "known_error": "On oxides and halides in our tests, it missed measured formation enthalpies by 0.07 eV per atom and volumes by 1% on average. Its competing phases and elements may have used any of our builds. Put on one zero, their energies agreed within 0.13 meV per atom in nine of ten, but about one magnetic run in fifty ended in another state."}, "notes": ["A learned potential took the relaxation's first steps, and DFT finished it. No distortion of lower symmetry was looked for, except any that an order of spins or orbitals brings, so the crystal may be unstable against one.", "The values with spin–orbit coupling rest on a further run, with no atom moved. All the others leave it out.", "The hull is built from a list of measured and predicted phases of these elements, in the same method. Most of those were relaxed by a learned potential and then loosely by DFT, which in a few left the potential's cell as it was.", "In our tests the cohesive energies of 22 transition metals missed by 0.4 eV per atom on average, and a compound carries its elements' errors in proportion.", "Without spin–orbit coupling, which lowers free atoms of Tl, Pb, Bi and Po, the cohesive energy is too high.", "A label such as Na1 counts that element's sites, in the structure's order.", "The formation energy is relative to bcc Na, hcp Tl, fcc Rh and O₂ molecules.", "Our list of phases has no other structure of this formula, so none was compared.", "In our tests on compounds of Rh, Ir, Pd, Pt or Au with oxygen or a halogen, the gap in r²SCAN was typically 30 to 50% narrower than HSE06's, which may itself be too wide."], "structure": {"cell": {"a": 5.553, "b": 9.625, "c": 5.558, "beta": 109.6}, "sites": [["Na", "2a", 0, 0, 0], ["Na", "4g", 0, 0.3326, 0], ["Tl", "2d", 0, 0.5, 0.5], ["Rh", "4h", 0, 0.1668, 0.5], ["O", "4i", 0.2106, 0, 0.7093], ["O", "8j", 0.2485, 0.3202, 0.7065]], "relaxed_in": "r²SCAN", "before_relaxation": {"source": "a calculated one from the Alexandria database", "space_group": "C2/m", "cell": {"a": 5.652, "b": 9.798, "c": 5.642, "beta": 109.66}, "sites": [["Na", "2a", 0, 0, 0], ["Na", "4g", 0, 0.3322, 0], ["Tl", "2d", 0, 0.5, 0.5], ["Rh", "4h", 0, 0.1668, 0.5], ["O", "4i", 0.2076, 0, 0.7073], ["O", "8j", 0.249, 0.319, 0.7043]]}}, "values": {"formation_energy_eV_per_atom": -1.289, "energy_above_hull_meV_per_atom": 16, "cohesive_energy_eV_per_atom": 4.06, "band_gap_eV": 1.57, "gap_is_direct": false, "least_direct_gap_eV": 1.85, "density_g_per_cm3": 6.83, "volume_Å3_per_atom": 11.66, "magnetic_order": "none", "formation_energy_with_spin_orbit_eV_per_atom": -1.283, "band_gap_with_spin_orbit_eV": 1.54, "least_direct_gap_with_spin_orbit_eV": 1.8, "dimensions_of_bonding": 3, "is_polar": false, "nearest_neighbours_Å": {"Rh–O": 2.08, "Tl–O": 2.27, "Na–O": 2.29}, "neighbours": {"Na1": "6 O (2 at 2.29 and 4 at 2.47 Å) [NaO₆ octahedron, angles 81 to 99°]", "Na2": "6 O (2 at 2.29, 2 at 2.46 and 2 at 2.47 Å) [NaO₆ octahedron, angles 81 to 100°]", "Tl": "6 O (4 at 2.27 and 2 at 2.28 Å) [TlO₆ octahedron, angles 81 to 99°]", "Rh": "6 O (2 at 2.08 and 4 at 2.09 Å) [RhO₆ octahedron, angles 80 to 96°]", "O1": "2 Rh at 2.09 Å, 1 Tl at 2.28 Å and 3 Na (1 at 2.29 and 2 at 2.46 Å)", "O2": "2 Rh at 2.08 and 2.09 Å, 1 Tl at 2.27 Å and 3 Na (1 at 2.29 and 2 at 2.47 Å)"}, "shortest_distances_of_other_pairs_Å": {"Na–Na": 3.2, "Na–Tl": 3.2, "Na–Rh": 3.2, "Rh–Rh": 3.21, "Tl–Rh": 3.21}, "lowest_mixture_of_other_formulas": [{"formula": "NaRhO2", "space_group": "R-3m", "share_of_atoms": 0.667, "formation_energy_eV_per_atom": -1.351, "structure_is_from": "the Materials Project"}, {"formula": "NaTlO2", "space_group": "R-3m", "share_of_atoms": 0.333, "formation_energy_eV_per_atom": -1.212, "structure_is_from": "the Materials Project"}], "energy_above_that_mixture_meV_per_atom": 16}, "notes_on_the_results": {"notes": ["Through its 6 O, each Na shares edges with 6 Na, 2 Tl and 4 Rh, and corners with 2 Tl and 4 Rh. Through its 6 O, Tl shares edges with 6 Na and 6 Rh, and corners with 6 Na. Through its 6 O, Rh shares edges with 6 Na, 3 Tl and 3 Rh, and corners with 6 Na.", "No moments survive from a start with parallel spins.", "The band gap is indirect, from the zone-boundary point k = (0, 1, 0) to Γ. The least direct gap lies at Γ. Here k is in the reciprocal axes of the conventional cell."]}, "run_times": {"relaxation_and_ground_state": ["The learned potential PET-MAD, first guess at the structure, which DFT may not use (12 atoms): 12 s on 4 vCPUs (AMD EPYC).", "r²SCAN single point, 3 runs (12 atoms): from 8 s (36 k-points) to 19 s (4×4×4 k-mesh, spin-polarised) on 4 vCPUs (Intel Xeon), summing to 44 s.", "r²SCAN relaxation (12 atoms, 4×4×4 k-mesh, 6 steps): 18 s on 4 vCPUs (Intel Xeon).", "r²SCAN single point with band energies (12 atoms, 4×4×4 k-mesh, bands at 145 k-points): 10 s on 16 vCPUs (Intel Xeon).", "r²SCAN single point with band energies (12 atoms, 4×4×4 k-mesh, bands at 10 k-points): 6 s on 4 vCPUs (Intel Xeon).", "r²SCAN+SOC single point with band energies (12 atoms, 36 k-points, bands at 10 k-points): 8 s on 16 vCPUs (Intel Xeon).", "Together these used 10 vCPU-minutes."]}}